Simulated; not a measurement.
{"formula": "Cs3BiBr6", "space_group": "P4_2/m", "property": "orbital make-up of the electronic states", "method": {"name": "r²SCAN+rVV10, with Löwdin's projections of the states", "program": "our DFT code", "known_error": "In our tests on 61 crystals, our DFT code and VASP agreed within 0.05 eV on a centre and 1 point on a share nine times in ten, but another choice of orbitals often changes a share by 10 to 60% of itself, and typically moves a centre by 0.1 eV, or by 0.3 for an early metal's d and 0.7 for a metal's p."}, "notes": ["Our DFT code projects the states on free atoms' orbitals, made orthogonal by Löwdin's method, and our own script averages over energy, so counts and shares are approximate.", "A shell's centre is the mean energy of the middle 80% of its filled states, over all its element's atoms, and its marks are the means around their 10% and 90% points. Its count includes its share of the bonds, so a formally empty shell has one too.", "Energies are from the valence-band top, and states are counted down to −17 eV. A shell may have gaps between its marks, so its centre is a mean and needn't be a level. Weight in a distant band can pull a mark far out, and the centre too.", "The shares of the highest filled and the lowest empty state are means over any states that are degenerate with them. Those within 0.3 eV can differ, since a flatter band nearby can outweigh that state.", "The rest of the states lies in shells that aren't named, such as most elements' outer s, or in no orbital, as between the atoms. Most metals' empty p shells aren't projected on, so their neighbours' counts and shares take in part of that weight.", "The empty d shell of Cs isn't projected on, so the other atoms' shares take in part of that weight.", "These states are calculated without spin–orbit coupling, which would split Bi 6p, Br 4p and Cs 5p.", "The remaining notes are on the crystal's structure and ground state.", "Without spin–orbit coupling, the gap in r²SCAN+rVV10 of a compound of Pb, Bi or Po can be far wider than the real one, as it is in PbTe and Bi₂Te₃.", "With spin–orbit coupling a gap in r²SCAN+rVV10 is usually too narrow, so it needn't be nearer the real one than the gap without."], "values": {"filled_shells": {"Cs 5p": {"electrons_per_atom": 6.0, "centre_eV": -6.77, "lower_mark_eV": -7.2, "upper_mark_eV": -6.6}, "Bi 6s": {"electrons_per_atom": 2.0, "centre_eV": -9.1, "lower_mark_eV": -12.4, "upper_mark_eV": -2.4}, "Bi 6p": {"electrons_per_atom": 2.0, "centre_eV": null, "lower_mark_eV": null, "upper_mark_eV": -2.7}, "Br 4p": {"electrons_per_atom": 5.6, "centre_eV": -1.15, "lower_mark_eV": -2.6, "upper_mark_eV": -0.4}}, "shares_within_0.3_eV_of_the_valence_band_top_percent": {"Br 4p": 87, "Bi 6s": 12, "the rest": 2}, "shares_within_0.3_eV_of_the_conduction_band_bottom_percent": {"Bi 6p": 60, "Br 4p": 26, "the rest": 14}, "shares_of_the_highest_filled_state_percent": {"Br 4p": 85, "Bi 6s": 14, "the rest": 1}, "shares_of_the_lowest_empty_state_percent": {"Bi 6p": 63, "Br 4p": 22, "the rest": 15}}, "structure": {"cell": {"a": 9.798, "c": 8}, "sites": [["Cs", "2a", 0, 0, 0], ["Cs", "4j", 0.4078, 0.2344, 0], ["Bi", "2c", 0, 0.5, 0], ["Br", "4j", 0.2804, 0.5782, 0], ["Br", "8k", 0.068, 0.3024, 0.2514]], "relaxed_in": "r²SCAN+rVV10", "starting_structure": "a calculated one from the Open Quantum Materials Database"}, "ground_state": {"method": "r²SCAN+rVV10", "program": "our DFT code", "energy_above_hull_meV_per_atom": 0, "magnetic_order": "none"}, "notes_on_the_results": {"notes": ["Part of Bi 6p lies far down, among the s bands, which pull its lower mark down to −12.5 eV, and can pull its centre too, which comes out at −3.69 eV, so neither is given as a value.", "The highest energy at which Cs 5p holds most of the states is −6.59 eV, and the next band begins 3.40 eV above that."]}, "run_times": {"this_property": ["Our DFT code, r²SCAN+rVV10 single point with density of states (20 atoms, 36 k-points, 252-point k-mesh for the density of states): 79 s on 16 vCPUs (Intel Xeon)."]}}